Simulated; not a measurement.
{"what": "the O 1s and Si 2p XPS lines at a defect", "defect": "interstitial H", "place": "4.1 Å into the amorphous SiO₂ from interface 2, the C face, (000-1), of 4H-SiC under SiO₂", "stack": "SiO₂ on the polar faces of 4H-SiC", "series": ["XPS lines: interstitial H in a stack of SiO₂ on the polar faces of 4H-SiC, by its depth at interface 1, the Si face, (0001), of 4H-SiC under SiO₂"], "model": "The clean cell has 282 atoms and is 11.1 × 11.1 Å in the plane. It repeats 15 Å of 4H-SiC and 11 Å of amorphous SiO₂, with no vacuum. In the plane the 4H-SiC has r²SCAN's lattice constant (a = 3.078 Å). The film is one small, fully bonded network of about 2.2 g/cm³, which stands in for the glass. Interface 1 has 11 Si–O bonds to the film, with one C adatom on three Si. Interface 2 has eight C–Si and three C–O bonds to the film. The cell is one of 48 networks that were annealed by switching bonds under a model of springs, with eight H atoms on chosen sorts of site. The learned potential PET-MAD relaxed the lowest, and r²SCAN chose among eight for a low energy, a clean gap, a small field in the channel and a usual density. The cell was aged until 47 anneals and pushes with PET-MAD proposed nothing that r²SCAN put 0.01 eV lower. r²SCAN then relaxed its atoms and its period. A real interface has many local structures, and this is only one.", "method": "XPS binding energies by ΔSCF in VASP 6.6.1, with plane waves to 420 eV and PAW potentials, in the screened hybrid HSE06, the meta-GGA r²SCAN and the GGA PBEsol, each self-consistent. A binding energy is the total energy with one core electron taken from one atom, less the ground state's, with the atoms held. The valence electrons relax about the hole. The hole is spherical and has no spin, and the other core electrons are frozen, so there are no multiplets, spin–orbit splittings, satellites or widths. The structures were relaxed beforehand in our DFT code's HSE06. The runs have the one k-point (¼, ¼, ¼). The electron leaves the cell, and the hole's periodic images are removed by this study's own solution of Komsa and Pasquarello's model, with the layers' calculated optical permittivities. That leaves a lone hole at its nearest interface, with the thick layer on each side going on for ever, and with any layer of under 8.5 Å between them as it is. No layer has free carriers. The defect has the lowest form that a search found near its site, from starts that were built by rule or proposed by learned potentials. It's named as it was built, and its bonds show what it became. Only a few of the added and near atoms have a hole. Most near ones were picked for a bond to an added atom or for the largest change of their potential in our DFT code, so they aren't typical. Each charge has the spin that a search for lower electronic states found in our DFT code, and keeps it with the hole. Of the charges that stayed at the defect, those given are up to three that HSE06 has lowest as the Fermi level crosses the gap of 4H-SiC, with the one at its top, and the neutral one of a bare O vacancy. None under −4 was tried, and those over +4 only for some impurities and added protons. The defect's own images are removed by that model too, with static permittivities, and its cell is lined up with the clean stack at the far atoms. The PAW files are C, H, O and Si_GW. VASP's warning from BRMIX comes once, as a charged cell's run starts from neutral atoms' densities, and is harmless there. Where mixing didn't settle, a run went on by direct minimisation, and any error from FEXCP is that first try's.", "known_errors": "Against measurements, this study's HSE06 values (r²SCAN's at metals) were off on average by 0.32 eV (28.4%) in 55 shifts of atoms at interfaces or defects (with the right sign in 50 of the 51 of 0.3 eV or more), 0.33 eV (12.1%) in 16 shifts between layers (with the right sign in 16 of the 16 of 0.3 eV or more) and 0.42 eV (42% of a typical shift of 1 eV) in 38 lines counted from another element's or from a metal's Fermi level. Our marks are 25% with nine right signs in ten for each of the first two groups, and 0.5 eV for the third. By those, the first misses. Without GeO₂'s values, whose miss led us to change Ge's PAW file, the first group was 0.29 eV (26.6%) off, and the first misses. 49 more measured values have no calculated one. A measured peak's assignment to a bonding is itself often inferred, and some were measured on another shell, as Ga's and Ge's 3d. Of the shifts in the first two groups, O's 12 were 0.50 eV (32.1%) off; Si's 36 were 0.20 eV (10.8%) off. As a test of the frozen core, HSE06's shifts between gas molecules were set against all-electron ΔSCF in PySCF: O 1s was, on average over 15 shifts, 0.02 eV (1%) off; Si 2p was, on average over 5 shifts, 0.26 eV (12%) too large. In r²SCAN, a cell of twice the area moved six shifts in three clean stacks by up to 0.04 eV (4% of a shift of 1 eV), and a 4 × 4 mesh of k-points by up to 0.01. A shift between two layers includes this model's interface dipole. Its error can only be judged from the band offsets, which have the functional's own error too. In our DFT code's HSE06 its barrier for holes from 4H-SiC into amorphous SiO₂, at its (0001) face, is 0.64 eV (23%) under the median of 4 laboratories' measurements, which span 1.1 eV. Over this study's defects the size checks average 0.02, 0.03 and 0.07 eV at charges 0, ±1 and ±2 (about 9, 3 and 6% of the initial-state changes), though far-reaching forms have none. At ±3 and ±4, where few have one, the correction for the defect's images averages 0.4 eV (25%). No higher charge has one, so those are the least sure. ", "notes": ["With the defect in charge +1, the stack's own bond O190–H191 has broken."], "conventions": "A shift is positive where the binding energy is higher, and counts from a layer's mean line in the clean stack: O 1s from that of the amorphous SiO₂ and Si 2p from that of the 4H-SiC. A mean line is that of the layer's regular inner atoms, with their mean initial state and the mean screening of up to three of them. A shift's initial-state part is that of the core's Kohn–Sham level in the ground state, and its final-state part is the rest, which comes from how the hole is screened. Each binding energy is calculated as a difference from the same line in a gas, and put on an absolute scale by the measured O 1s at 539.9 eV in H₂O (as given in Huang, J. Chem. Theory Comput., 20, 7990, 2024) and Si 2p at 107.3 eV in SiH₄ (as given in Ozaki, arXiv:1607.05544, 2016). A shift uses no measured value. The valence edge of 4H-SiC is its bulk's, at the layer's middle in the clean stack, in each functional's own bands, and a crystal's includes spin–orbit coupling. Its distance from this cell's last filled level is our DFT code's, with r²SCAN's for PBEsol. A measurement from the Fermi level is higher by that level's height over the edge. An IAO charge is an atom's charge in our DFT code's intrinsic atomic orbitals, in HSE06, without the hole. Atoms keep their numbers in the clean stack. A depth counts from the plane that divides two layers, which an interface's own atoms can lie on either side of. Interface 1 is the Si face, (0001), of 4H-SiC under SiO₂. Interface 2 is the C face, (000-1), of 4H-SiC under SiO₂. Added atoms follow the last. A change is an atom's binding energy with the defect, less its own in the clean stack. Places in Å count from the defect's centre, with z across the layers. A size check is what a cell of twice the area, relaxed again, would add to a line's initial-state part, going by the potential at that atom in our DFT code's HSE06. The values don't include it.", "mean_lines_of_the_clean_stack": [{"line": "Si 2p", "layer": "4H-SiC", "inner_atoms": 60, "of_which_a_hole_counts_in_the_mean": 1, "shift_eV": "the zero", "Si 2p binding energy from the valence edge of 4H-SiC, eV": {"HSE06": 99.22, "r²SCAN": 99.57, "PBEsol": 99.78}, "standard_deviation_of_their_initial_state_shifts_in_PBEsol_eV": 0.14, "slope_of_the_layer's_initial_state_shifts_along_z_in_PBEsol_eV_per_nm": -0.16, "part of the line that is screening by the other layers, in the continuum model, eV": 0.04}, {"line": "Si 2p", "layer": "amorphous SiO₂", "inner_atoms": 13, "of_which_a_hole_counts_in_the_mean": 3, "shift_eV": {"HSE06": 2.51, "r²SCAN": 2.57, "PBEsol": 2.38}, "Si 2p binding energy from the valence edge of 4H-SiC, eV": {"HSE06": 101.73, "r²SCAN": 102.15, "PBEsol": 102.16}, "standard_deviation_of_their_initial_state_shifts_in_PBEsol_eV": 0.21, "slope_of_the_layer's_initial_state_shifts_along_z_in_PBEsol_eV_per_nm": 0.25, "part of the line that is screening by the other layers, in the continuum model, eV": -0.19}, {"line": "O 1s", "layer": "amorphous SiO₂", "inner_atoms": 29, "of_which_a_hole_counts_in_the_mean": 3, "shift_eV": "the zero", "O 1s binding energy from the valence edge of 4H-SiC, eV": {"HSE06": 530.75, "r²SCAN": 531.24, "PBEsol": 531.48}, "standard_deviation_of_their_initial_state_shifts_in_PBEsol_eV": 0.14, "slope_of_the_layer's_initial_state_shifts_along_z_in_PBEsol_eV_per_nm": 0.25, "part of the line that is screening by the other layers, in the continuum model, eV": -0.17}], "the_same_atoms_in_the_clean_stack": [{"atom": "O190", "place": "3.3 Å into the amorphous SiO₂ from interface 1", "bonds_angstrom": {"H191": 0.965, "Si200": 1.597}, "bond_angles_degrees": [120], "iao_charge": -0.85, "O 1s shift, eV": {"HSE06": -0.44, "r²SCAN": -0.43, "PBEsol": -0.49}, "parts_of_PBEsol's_shift_eV": {"initial_state": -0.69, "final_state": 0.2}}, {"atom": "Si202", "place": "5.2 Å into the amorphous SiO₂ from interface 2", "bonds_angstrom": {"O268": 1.61, "O221": 1.615, "O265": 1.617, "O243": 1.62}, "iao_charge": 1.87, "Si 2p shift, eV": {"HSE06": 2.7, "r²SCAN": 2.77, "PBEsol": 2.58}, "parts_of_PBEsol's_shift_eV": {"initial_state": 0.98, "final_state": 1.6}}, {"atom": "O279", "place": "1.0 Å into the amorphous SiO₂ from interface 1", "bonds_angstrom": {"Si219": 1.665, "Si166": 1.686}, "bond_angles_degrees": [120], "iao_charge": -0.89, "O 1s shift, eV": {"HSE06": -0.44, "r²SCAN": -0.43, "PBEsol": -0.46}, "parts_of_PBEsol's_shift_eV": {"initial_state": 0.34, "final_state": -0.8}}], "with_the_defect": [{"charge": "+1", "net_spin_moment_mu_B": 0, "Fermi levels at which our DFT code's HSE06 has it lowest of the charges that stayed at the defect, in eV over the valence edge of 4H-SiC where that layer comes nearest, in a gap of 3.13 eV": [0.0], "place": "3.8 Å into the amorphous SiO₂ from interface 1", "new_bonds_angstrom": {"O190–H283": 0.97, "H191–O279": 1.03}, "broken_bonds_angstrom": {"O190–H191": 1.53}, "atoms_with_a_hole": [{"atom": "O190", "which": "bonded to the added H", "place": "3.1 Å into the amorphous SiO₂ from interface 1", "bonds_angstrom": {"H283": 0.969, "Si200": 1.654}, "bond_angles_degrees": [112], "iao_charge": -0.81, "O 1s shift, eV": {"HSE06": 1.54, "r²SCAN": 1.53, "PBEsol": 1.42}, "parts_of_PBEsol's_shift_eV": {"initial_state": 1.31, "final_state": 0.11}, "change_eV": {"HSE06": 1.98, "r²SCAN": 1.96, "PBEsol": 1.91}, "parts_of_PBEsol's_change_eV": {"initial_state": 2.0, "final_state": -0.09}, "size_check_eV": 0.01}, {"atom": "Si202", "which": "4.2 Å from the defect's centre", "place": "5.1 Å into the amorphous SiO₂ from interface 2", "bonds_angstrom": {"O268": 1.608, "O243": 1.611, "O265": 1.616, "O221": 1.623}, "iao_charge": 1.87, "Si 2p shift, eV": {"HSE06": 3.15, "r²SCAN": 3.22, "PBEsol": 3.01}, "parts_of_PBEsol's_shift_eV": {"initial_state": 1.44, "final_state": 1.57}, "change_eV": {"HSE06": 0.45, "r²SCAN": 0.45, "PBEsol": 0.43}, "parts_of_PBEsol's_change_eV": {"initial_state": 0.46, "final_state": -0.03}, "size_check_eV": 0.03}, {"atom": "O279", "which": "2.8 Å from the defect's centre", "place": "1.0 Å into the amorphous SiO₂ from interface 1", "bonds_angstrom": {"H191": 1.028, "Si219": 1.744, "Si166": 1.82}, "bond_angles_degrees": [111, 118, 126], "iao_charge": -0.76, "O 1s shift, eV": {"HSE06": 2.14, "r²SCAN": 2.11, "PBEsol": 1.93}, "parts_of_PBEsol's_shift_eV": {"initial_state": 2.53, "final_state": -0.6}, "change_eV": {"HSE06": 2.58, "r²SCAN": 2.55, "PBEsol": 2.39}, "parts_of_PBEsol's_change_eV": {"initial_state": 2.19, "final_state": 0.2}, "size_check_eV": 0.04}], "near_atoms_angstrom": {"H283": [0.0, 0.0, 0.0], "O190": [-0.7, -0.2, -0.64], "H191": [-0.03, -0.21, -2.01], "O269": [0.8, 1.02, 1.67], "Si200": [-2.19, 0.22, -0.07], "O267": [1.92, -1.59, -0.59], "O244": [-2.13, 1.82, 0.1], "O279": [0.69, -0.36, -2.73], "O227": [-2.53, -0.56, 1.3], "Si193": [2.19, 1.74, 1.19], "O281": [1.8, 2.6, -0.13], "Si219": [1.88, -1.52, -2.19], "Si216": [-0.21, 1.62, 2.84], "O221": [0.78, -3.05, 1.23], "O280": [3.29, 0.62, 0.81], "O278": [-3.25, -0.26, -1.16], "O223": [-1.25, 0.48, 3.27], "Si202": [-0.28, -3.4, 2.4]}, "PBEsol's initial-state changes of the near atoms' lines, with no hole, eV": {"O190 1s": 2.0, "O269 1s": 0.95, "Si200 2p": 1.09, "O267 1s": 0.93, "O244 1s": 0.7, "O279 1s": 2.19, "O227 1s": 0.77, "Si193 2p": 0.62, "O281 1s": 0.51, "Si219 2p": 1.0, "Si216 2p": 0.67, "O221 1s": 0.57, "O280 1s": 0.56, "O278 1s": 0.78, "O223 1s": 0.59}}, {"charge": "−1", "net_spin_moment_mu_B": 0, "place": "4.7 Å into the amorphous SiO₂ from interface 2", "new_bonds_angstrom": {"Si202–H283": 1.5}, "atoms_with_a_hole": [{"atom": "O190", "which": "3.9 Å from the defect's centre", "place": "3.4 Å into the amorphous SiO₂ from interface 1", "bonds_angstrom": {"H191": 0.962, "Si200": 1.602}, "bond_angles_degrees": [120], "iao_charge": -0.85, "O 1s shift, eV": {"HSE06": -1.02, "r²SCAN": -1.02, "PBEsol": -1.05}, "parts_of_PBEsol's_shift_eV": {"initial_state": -1.28, "final_state": 0.23}, "change_eV": {"HSE06": -0.59, "r²SCAN": -0.58, "PBEsol": -0.56}, "parts_of_PBEsol's_change_eV": {"initial_state": -0.59, "final_state": 0.03}, "size_check_eV": 0.04}, {"atom": "Si202", "which": "bonded to the added H", "place": "5.1 Å into the amorphous SiO₂ from interface 2", "bonds_angstrom": {"H283": 1.504, "O243": 1.69, "O221": 1.713, "O265": 1.725, "O268": 1.738}, "iao_charge": 1.55, "Si 2p shift, eV": {"HSE06": 0.36, "r²SCAN": 0.45, "PBEsol": 0.35}, "parts_of_PBEsol's_shift_eV": {"initial_state": -0.99, "final_state": 1.34}, "change_eV": {"HSE06": -2.34, "r²SCAN": -2.31, "PBEsol": -2.23}, "parts_of_PBEsol's_change_eV": {"initial_state": -1.97, "final_state": -0.26}, "size_check_eV": -0.01}, {"atom": "O279", "which": "5.9 Å from the defect's centre", "place": "1.0 Å into the amorphous SiO₂ from interface 1", "bonds_angstrom": {"Si219": 1.669, "Si166": 1.678}, "bond_angles_degrees": [120], "iao_charge": -0.89, "O 1s shift, eV": {"HSE06": -0.96, "r²SCAN": -0.95, "PBEsol": -0.96}, "parts_of_PBEsol's_shift_eV": {"initial_state": -0.17, "final_state": -0.79}, "change_eV": {"HSE06": -0.51, "r²SCAN": -0.51, "PBEsol": -0.5}, "parts_of_PBEsol's_change_eV": {"initial_state": -0.5, "final_state": 0.0}, "size_check_eV": -0.02}], "near_atoms_angstrom": {"H283": [0.0, 0.0, 0.0], "Si202": [-0.81, -1.19, -0.43], "O265": [-2.25, -0.29, -0.11], "O221": [0.13, -1.38, -1.84], "O243": [-0.22, -2.15, 0.84], "O239": [2.53, -0.49, -1.17], "Si217": [1.52, -0.88, -2.41], "O223": [-1.92, 2.33, 0.41], "O251": [0.02, 0.08, 3.07], "Si192": [-2.94, 1.13, -0.06], "O269": [0.13, 2.97, -1.17], "O268": [-1.84, -2.48, -0.99], "Si216": [-0.92, 3.49, -0.03], "O267": [1.27, 0.34, -3.5], "Si208": [0.21, -3.52, 1.44], "Si198": [-1.45, 0.47, 3.6], "O190": [-1.51, 1.51, -3.27], "O279": [0.05, 1.58, -5.66]}, "PBEsol's initial-state changes of the near atoms' lines, with no hole, eV": {"Si202 2p": -1.97, "O265 1s": -1.89, "O221 1s": -1.91, "O243 1s": -1.69, "O239 1s": -0.86, "Si217 2p": -1.27, "O223 1s": -0.79, "O251 1s": -0.47, "Si192 2p": -1.2, "O269 1s": -0.64, "O268 1s": -2.11, "Si216 2p": -0.62, "O267 1s": -0.8, "Si208 2p": -0.95, "Si198 2p": -0.4, "O190 1s": -0.59}}], "agreement_of_the_functionals_on_the_changes": {"margin": 0.1, "all methods": {"on_each_atom's_sign": {"agree": 6, "disagree": 0}, "on_each_pair's_order": {"agree": 14, "disagree": 0, "too_close_to_tell": 1}}, "r²SCAN against HSE06": {"on_each_atom's_sign": {"agree": 6, "disagree": 0}, "on_each_pair's_order": {"agree": 14, "disagree": 0, "too_close_to_tell": 1}, "mean_difference": -0.00167, "mean_absolute_difference_as_percent_of_the_mean_size": 1.1, "mean_absolute_difference_in_changes_between_atoms_as_percent_of_their_mean_size": 1.2}, "PBEsol against HSE06": {"on_each_atom's_sign": {"agree": 6, "disagree": 0}, "on_each_pair's_order": {"agree": 14, "disagree": 0, "too_close_to_tell": 1}, "mean_difference": -0.0217, "mean_absolute_difference_as_percent_of_the_mean_size": 5.1, "mean_absolute_difference_in_changes_between_atoms_as_percent_of_their_mean_size": 5.5}}, "median minutes for one hole on 32 CPUs, with each functional starting from the last one's orbitals": {"PBEsol": 2.8, "r²SCAN": 3.5, "HSE06": 17.9}, "run_times": ["single points of the ground state in VASP, in PBEsol, then r²SCAN, then HSE06, 3 runs (282 to 283 atoms): 1,246 to 2,608 s each on 32 vCPUs (AMD EPYC, Intel Xeon).", "single points with a core hole in VASP, in PBEsol, then r²SCAN, then HSE06, 16 runs (282 to 283 atoms): 1,080 to 2,236 s each on 32 vCPUs (AMD EPYC, Intel Xeon)."]}